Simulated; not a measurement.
{"material": "amorphous Si₄O₅N₂", "defect": "Bi in place of Si", "method": "These results are calculated by density functional theory, in the hybrid HSE06 unless a key names another functional. The film is modelled by 6 periodic cells, with no surface, which were chosen from 32 for a low energy, a wide gap and few dangling bonds. First learned NEP potentials quenched them from the melt at about 4 K/ps and a chosen density, with springs against gas molecules, and the learned PET-MAD-S 1.6 annealed those. r²SCAN then aged each by keeping whichever of over 100 local disturbances lowered it, and r²SCAN+rVV10 relaxed it to zero stress. Plain r²SCAN then relaxed its atoms once more. Each site is a random Si atom of a cell. The film only relaxes about the defect, and isn't melted or annealed with it, so an impurity that was there during growth may be bonded otherwise. Our plane-wave PAW DFT code relaxed each charge at fixed volume and spin, first in r²SCAN (500 eV) from distorted starts and from the neighbouring charges' structures, and then in HSE06 (450 eV) from the best of those, at the k-point (¼, ¼, ¼), with Γ too for the band edges. Spin–orbit coupling and zero-point motion are left out. Charged cells have Kumagai and Oba's correction, and vertical levels that of Gake et al., both in our own code, with the film's dielectric constants from perturbation theory in r²SCAN, at Γ in one to three of its cells.", "known_error": "In our tests, mostly on vacancies, H and main-group guests in oxides and nitrides, a site's thermodynamic level in HSE06 moved by 0.05 eV in VASP at the same structures (root mean square), by 0.2 in a cell four times as large, and by 0.2 with 60% more starts, which moved a mean of six sites by 0.1. Most hardly moved, and a few by 1 eV or more. Those starts moved HSE06's vertical levels by 0.4 eV, and formation energies in both HSE06 and r²SCAN by 0.2, apart from two sites in Si₃N₄. Where we compared them, HSE06's gaps of such cells lay from about 1.5 eV under measured ones (SiO₂ and AlN) to about 1 over (Nb₂O₅), so whether a level near an edge is in a real film's gap isn't settled.", "check_against_measurements": "We found no measured level of an identified defect in an amorphous nitride. In HSE06, eleven vertical levels in amorphous oxides were 0.9 eV from measured absorption, photoemission and detrapping energies (root mean square), which misses our bar of 0.6, though an absorption also has the attraction that these leave out. The error in a change was 1.2 eV, against 2.1 for predicting none. HSE06's thermodynamic levels in two silicate glasses failed against redox potentials in melts: under 80% of pairs were in order, and changes were worse than predicting none. A melt compensates each charge and these cells don't, and the errors follow the defect's charge, by about 1 eV for each unit.", "warnings": ["Some of these results are doubtful; see the notes after them."], "definitions": "A level is the Fermi level at which two relaxed charges are equal in energy, whatever barrier lies between them. A vertical level keeps the atoms of its first charge, and has no attraction between electron and hole. Each method's edges are its own highest filled and lowest empty levels of the same cell with nothing added. They can be tail states, and they and the film's own traps can lie on the miscoordinated atoms that a fast quench leaves. U is the level at which a charge gains an electron less that at which it loses one. It is given only at sites where every carrier is on or beside the defect, and the spin on the Bi changes in both steps with no bond between anions made or broken, so its mean needn't be the difference of the mean levels. A carrier counts as spread if under about half of it lies in a sphere of 15 atoms' volume. So small a cell can't hold a shallow, hydrogen-like state. A state with no unpaired electron is spin-restricted. Each method has its own state of each charge, which is the lowest that it found, except that one with a spread carrier has to be 0.7 eV lower to count, and one with a carrier trapped elsewhere 0.5 eV. Charges that weren't tried can be lower, as the film itself can trap further carriers. A bond is any contact within 0.45 Å of the covalent radii's sum that no third atom bridges at over 80°. Formation energies have the Fermi level at the method's own valence edge, and exchange atoms with rhombohedral Bi and Si. They leave out what the glass itself gained, where undoing the defect shows a gain. If the Bi held all the change, its formal valence would be the charge plus 4. An atom's spin or share is that in its Voronoi cell.", "charges_tried": ["+1", "0", "−1", "−2"], "site": "5 of 6", "place_angstrom": [0.43, 4.24, 4.03], "bonds_of_the_Si_that_was_there_in_r2scan": "O at 1.62, O at 1.63, O at 1.64, N at 1.71 Å", "the_host_cells_atoms_by_number_of_bonds_in_r2scan": {"N": {"2": 1, "3": 19}, "O": {"2": 49, "3": 1}, "Si": {"4": 40}}, "structure_before_relaxing_made_from_the_r2scan_host": {"lattice_angstrom": [[11.436, -0.091, 0.064], [-0.092, 11.406, 0.148], [0.065, 0.148, 11.152]], "positions_angstrom": {"N1": [10.45, 8.49, 7.92], "N2": [9.74, 11.21, 1.17], "N3": [2.96, 6.52, 1.05], "N4": [5.6, 7.33, 1.32], "N5": [2.16, 5.39, 9.82], "N6": [3.51, 3.82, 0.92], "N7": [4.33, 5.38, 3.16], "N8": [11.22, 1.05, 9.98], "N9": [2.45, 9.31, 1.1], "N10": [0.33, 5.61, 5.06], "N11": [7.03, 7.51, 9.93], "N12": [4.31, 1.19, 1.29], "N13": [8.2, 6.93, 7.5], "N14": [7.2, 0.73, 1.1], "N15": [5.28, 9.98, 1.99], "N16": [6.26, 11.31, 6.02], "N17": [2.19, 2.65, 9.19], "N18": [9.1, 6.66, 4.91], "N19": [1.09, 6.95, 7.54], "N20": [9.8, 6.37, 9.81], "O21": [4.19, 5.6, 5.84], "O22": [6.23, 3.07, 0.58], "O23": [2.22, 8.06, 9.94], "O24": [4.86, 5.73, 10.52], "O25": [0.94, 4.33, 7.57], "O26": [7.29, 8.11, 3.23], "O27": [6.69, 2.39, 7.07], "O28": [11.41, 8.08, 5.4], "O29": [8.11, 5.45, 2.86], "O30": [5.93, 6.0, 7.82], "O31": [3.61, 6.83, 8.09], "O32": [10.62, 11.05, 7.28], "O33": [7.74, 1.95, 4.75], "O34": [1.38, 9.65, 6.94], "O35": [5.77, 0.77, 3.4], "O36": [5.89, 3.79, 4.95], "O37": [8.21, 4.31, 6.11], "O38": [3.22, 10.98, 3.24], "O39": [0.96, 0.05, 1.4], "O40": [11.27, 3.72, 9.96], "O41": [10.38, 4.05, 3.48], "O42": [2.35, 0.18, 10.29], "O43": [8.47, 3.08, 1.95], "O44": [10.83, 7.11, 2.96], "O45": [11.01, 2.24, 1.1], "O46": [3.73, 8.16, 3.11], "O47": [1.71, 4.38, 3.02], "O48": [0.44, 7.33, 0.61], "O49": [10.23, 5.76, 7.17], "O50": [0.22, 10.03, 10.8], "O51": [4.71, 2.51, 9.94], "O52": [1.6, 0.58, 7.84], "O53": [6.08, 8.7, 7.55], "O54": [3.87, 2.71, 3.37], "O55": [4.31, 1.54, 7.54], "O56": [10.2, 5.16, 1.26], "O57": [7.99, 11.05, 3.52], "O58": [0.58, 2.87, 4.9], "O59": [8.27, 10.01, 7.29], "O60": [7.67, 9.54, 1.24], "O61": [1.11, 0.33, 5.26], "O62": [4.05, 4.14, 7.96], "O63": [9.16, 7.47, 0.86], "O64": [9.38, 10.39, 9.61], "O65": [6.46, 6.28, 4.73], "O66": [7.49, 5.68, 11.44], "O67": [6.15, 11.28, 8.44], "O68": [10.83, 0.9, 3.4], "O69": [8.9, 2.52, 10.7], "O70": [1.83, 1.58, 3.05], "Si71": [0.71, 1.43, 4.19], "Si72": [5.82, 1.01, 7.18], "Si73": [3.29, 4.06, 2.65], "Si74": [7.16, 3.13, 5.7], "Si75": [1.98, 7.77, 0.42], "Si76": [6.14, 6.56, 11.08], "Si77": [6.46, 8.71, 1.93], "Si78": [10.53, 6.76, 1.38], "Si79": [8.2, 10.95, 1.85], "Si80": [5.21, 5.24, 4.64], "Si81": [10.77, 6.86, 4.54], "Si82": [9.67, 10.0, 8.05], "Si83": [0.43, 5.59, 6.76], "Si84": [7.76, 6.69, 3.84], "Si85": [3.83, 2.69, 8.61], "Si86": [10.4, 10.98, 10.72], "Si87": [9.7, 7.01, 8.34], "Si88": [2.21, 6.85, 8.86], "Si89": [10.54, 2.49, 10.7], "Si90": [0.77, 11.15, 6.87], "Si91": [4.67, 2.62, 0.38], "Si92": [5.69, 0.29, 1.81], "Si93": [3.62, 9.64, 2.38], "Si94": [8.71, 5.83, 6.33], "Si95": [0.4, 8.38, 6.9], "Si96": [3.38, 1.22, 2.77], "Si97": [1.27, 4.06, 9.17], "Si98": [7.68, 2.35, 0.74], "Si99": [6.68, 10.19, 7.3], "Si100": [4.44, 5.62, 7.44], "Si101": [7.05, 0.5, 4.37], "Si102": [8.53, 6.79, 10.74], "Si103": [6.75, 7.35, 8.24], "Si104": [4.18, 6.84, 2.22], "Si105": [1.48, 10.52, 0.4], "Si106": [1.43, 1.13, 9.33], "Si107": [9.27, 4.42, 2.36], "Si108": [3.35, 5.38, 11.11], "Si109": [11.04, 0.76, 1.8], "Bi110": [0.43, 4.24, 4.03]}}, "gap_in_hse06_ev": 5.08, "gap_in_r2scan_ev": 4.14, "levels": [{"charges": "+1/0", "above_valence_edge_in_hse06_ev": 0.25, "below_conduction_edge_in_hse06_ev": 4.83, "above_valence_edge_in_r2scan_ev": -0.67}, {"charges": "0/−1", "above_valence_edge_in_hse06_ev": 0.92, "below_conduction_edge_in_hse06_ev": 4.16, "above_valence_edge_in_r2scan_ev": 0.36}, {"charges": "−1/−2", "above_valence_edge_in_hse06_ev": 5.11, "below_conduction_edge_in_hse06_ev": -0.02, "above_valence_edge_in_r2scan_ev": 4.46, "notes_on_hse06": ["Here it lies above the conduction edge, so charge −2 is at best metastable."]}], "vertical_levels": [{"from_charge": "+1", "to_charge": "0", "above_valence_edge_in_hse06_ev": 4.56, "below_conduction_edge_in_hse06_ev": 0.52}, {"from_charge": "0", "to_charge": "−1", "above_valence_edge_in_hse06_ev": 1.91, "below_conduction_edge_in_hse06_ev": 3.18}, {"from_charge": "−1", "to_charge": "0", "above_valence_edge_in_hse06_ev": 0.11, "below_conduction_edge_in_hse06_ev": 4.97}, {"from_charge": "−2", "to_charge": "−1", "above_valence_edge_in_hse06_ev": 3.35, "below_conduction_edge_in_hse06_ev": 1.74}], "u_by_charge_in_hse06_ev": {"−1": 4.19}, "states_in_hse06": [{"charge": "+1", "unpaired_electrons": 0, "lowest_of_the_charges_tried_at_fermi_levels": "below 0.25 eV", "formation_energy_in_r2scan_ev": 7.78, "correction_included_in_hse06_ev": 0.53, "bonds_of_the_added_Bi": "O at 2.05, O at 2.09, N at 2.36, O at 2.39 Å", "new_bonds_between_anions": ["N10–O41 at 1.48 Å"], "other_minima": [{"uncorrected_energy_over_this_in_hse06_ev": 0.02, "unpaired_electrons": 2, "carriers": "some trapped elsewhere in the film"}, {"uncorrected_energy_over_this_in_hse06_ev": 0.52, "unpaired_electrons": 0}], "unpaired_electrons_tried_in_either_method": [0, 2], "starts": {"HSE06": 3, "r²SCAN": 14}, "largest_force_ev_per_angstrom": 0.026, "relaxed_positions_of_atoms_that_moved_over_0.15_angstrom": {"N10": [-0.1, 5.64, 5.08], "N13": [8.25, 6.76, 7.52], "N18": [8.97, 6.89, 4.98], "N20": [9.88, 6.48, 9.89], "O22": [6.24, 3.08, 0.41], "O26": [7.07, 8.32, 3.4], "O29": [7.67, 5.72, 2.99], "O34": [1.43, 9.63, 7.11], "O37": [8.0, 4.31, 6.22], "O41": [10.14, 4.69, 5.3], "O42": [2.32, 0.08, 10.15], "O43": [8.27, 3.39, 1.85], "O44": [10.73, 7.49, 3.03], "O47": [1.95, 4.54, 2.99], "O48": [0.46, 7.24, 0.76], "O49": [10.28, 5.72, 7.35], "O52": [1.52, 0.7, 7.74], "O56": [9.94, 5.41, 1.65], "O58": [0.47, 2.64, 4.96], "O61": [1.2, 0.09, 5.19], "O63": [9.16, 7.67, 0.86], "O65": [6.29, 6.46, 4.97], "O66": [7.65, 5.78, 11.58], "O68": [10.89, 0.76, 3.37], "Si71": [0.76, 1.26, 4.22], "Si73": [3.44, 4.09, 2.62], "Si78": [10.47, 6.98, 1.51], "Si81": [10.59, 7.14, 4.58], "Si84": [7.53, 6.94, 4.07], "Si94": [8.88, 5.66, 6.28], "Si102": [8.61, 7.02, 10.7], "Si107": [8.36, 4.98, 1.78], "Bi110": [0.03, 3.98, 3.42]}}, {"charge": "0", "unpaired_electrons": 1, "carriers": "on or beside the defect", "lowest_of_the_charges_tried_at_fermi_levels": "above 0.25 eV and below 0.92 eV", "formation_energy_in_r2scan_ev": 7.11, "bonds_of_the_added_Bi": "O at 2.08, O at 2.09, O at 2.10, N at 2.12 Å", "atoms_with_most_spin": [{"atom": "O47", "spin": 0.27, "from_the_added_atom_angstrom": 2.1, "bonds": "Si at 1.61, Bi at 2.09 Å"}, {"atom": "O41", "spin": 0.24, "from_the_added_atom_angstrom": 2.1, "bonds": "Si at 1.62, Bi at 2.10 Å"}, {"atom": "Bi110", "spin": 0.22}, {"atom": "O58", "spin": 0.1, "from_the_added_atom_angstrom": 2.1, "bonds": "Si at 1.61, Bi at 2.08 Å"}], "unpaired_electrons_tried_in_either_method": [1], "starts": {"HSE06": 1, "r²SCAN": 24}, "largest_force_ev_per_angstrom": 0.012, "relaxed_positions_of_atoms_that_moved_over_0.15_angstrom": {"N7": [4.58, 5.42, 3.1], "O22": [6.25, 3.01, 0.34], "O26": [7.14, 8.22, 3.32], "O29": [7.81, 5.64, 2.83], "O34": [1.39, 9.57, 7.15], "O41": [9.6, 4.02, 3.87], "O43": [8.29, 3.19, 1.85], "O44": [10.8, 7.31, 3.04], "O47": [2.15, 4.67, 3.04], "O48": [0.46, 7.23, 0.73], "O51": [4.67, 2.42, 9.83], "O54": [4.03, 2.7, 3.29], "O56": [10.17, 5.19, 1.64], "O58": [0.5, 2.56, 5.12], "O61": [1.2, 0.02, 5.23], "O65": [6.46, 6.37, 4.93], "O68": [10.94, 0.77, 3.4], "O70": [1.93, 1.59, 3.19], "Si71": [0.79, 1.22, 4.27], "Si73": [3.57, 4.09, 2.58], "Si84": [7.66, 6.82, 3.92], "Si107": [8.92, 4.51, 2.49], "Bi110": [0.26, 4.07, 3.72]}}, {"charge": "−1", "unpaired_electrons": 0, "carriers": "on or beside the defect", "lowest_of_the_charges_tried_at_fermi_levels": "above 0.92 eV", "formation_energy_in_r2scan_ev": 7.47, "correction_included_in_hse06_ev": 0.13, "bonds_of_the_added_Bi": "O at 2.16, O at 2.16, N at 2.19, O at 2.24 Å", "other_minima": [{"uncorrected_energy_over_this_in_hse06_ev": 0.44, "unpaired_electrons": 0}], "unpaired_electrons_tried_in_either_method": [0, 2], "starts": {"HSE06": 3, "r²SCAN": 23}, "largest_force_ev_per_angstrom": 0.032, "relaxed_positions_of_atoms_that_moved_over_0.15_angstrom": {"N6": [3.66, 3.83, 0.85], "N7": [4.63, 5.43, 3.09], "O22": [6.25, 2.99, 0.31], "O26": [7.09, 8.27, 3.36], "O29": [7.75, 5.75, 2.78], "O34": [1.39, 9.55, 7.16], "O37": [8.13, 4.34, 6.3], "O41": [9.4, 4.1, 3.97], "O43": [8.25, 3.24, 1.86], "O44": [10.78, 7.33, 3.05], "O47": [2.15, 4.62, 3.03], "O48": [0.46, 7.2, 0.74], "O51": [4.65, 2.39, 9.84], "O54": [4.05, 2.7, 3.28], "O56": [10.1, 5.2, 1.69], "O58": [0.48, 2.51, 5.19], "O61": [1.2, -0.04, 5.22], "O65": [6.48, 6.39, 4.97], "O68": [10.95, 0.74, 3.41], "O70": [1.93, 1.57, 3.22], "Si71": [0.79, 1.22, 4.32], "Si73": [3.56, 4.11, 2.6], "Si78": [10.5, 6.78, 1.53], "Si84": [7.64, 6.87, 3.94], "Si107": [8.83, 4.55, 2.57], "Bi110": [0.18, 3.99, 3.65]}}, {"charge": "−2", "unpaired_electrons": 1, "carriers": "on or beside the defect", "formation_energy_in_r2scan_ev": 11.93, "correction_included_in_hse06_ev": 0.93, "bonds_of_the_added_Bi": "O at 2.17, N at 2.20, O at 2.29 Å", "atoms_with_most_spin": [{"atom": "Bi110", "spin": 0.6}], "other_minima": [{"uncorrected_energy_over_this_in_hse06_ev": 0.54, "unpaired_electrons": 1}], "unpaired_electrons_tried_in_either_method": [1], "starts": {"HSE06": 2, "r²SCAN": 20}, "largest_force_ev_per_angstrom": 0.05, "relaxed_positions_of_atoms_that_moved_over_0.15_angstrom": {"N1": [10.37, 8.46, 8.07], "N6": [3.66, 3.82, 0.82], "N7": [4.57, 5.41, 3.09], "N10": [0.28, 5.77, 5.05], "N20": [9.77, 6.22, 9.81], "O22": [6.25, 2.97, 0.32], "O26": [7.13, 8.22, 3.33], "O28": [11.24, 8.18, 5.55], "O29": [7.78, 5.65, 2.81], "O34": [1.3, 9.66, 7.19], "O37": [8.11, 4.33, 6.31], "O39": [1.09, 0.15, 1.4], "O41": [9.45, 4.02, 4.03], "O43": [8.3, 3.2, 1.88], "O44": [10.73, 7.39, 3.04], "O47": [2.06, 4.56, 2.92], "O48": [0.45, 7.21, 0.76], "O51": [4.64, 2.36, 9.84], "O54": [4.02, 2.71, 3.26], "O56": [10.12, 5.19, 1.7], "O58": [0.57, 1.39, 5.8], "O61": [1.14, -0.68, 4.92], "O65": [6.43, 6.38, 4.92], "O68": [10.96, 0.81, 3.41], "O70": [1.98, 1.49, 3.44], "Si71": [0.82, 0.78, 4.34], "Si73": [3.5, 4.09, 2.57], "Si78": [10.49, 6.77, 1.55], "Si84": [7.64, 6.8, 3.92], "Si90": [0.72, 11.21, 6.71], "Si95": [0.33, 8.44, 7.02], "Si107": [8.93, 4.48, 2.62], "Bi110": [0.29, 3.86, 3.98]}}], "notes_on_the_results": {"warnings": ["HSE06 often shares a hole between two O in silica, as at five of our six sites of Al there, where spin resonance finds it on one."]}}